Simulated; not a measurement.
{"material": "amorphous SiO₂/largely crystalline HfO₂ with an oxide layer of Th", "family": "dipole layers between amorphous silica and largely crystalline hafnia", "design": {"dopant": "Th", "codopant": null, "share": 50}, "added_cations_1e14_per_cm2": {"Th": 7.26}, "method": "Learned potentials made this structure. NEP89 quenched the two films, and PET-MAD relaxed them, and then, with every mass set to 25 u, melted the middle of the stack at 5000 K, held it at 3200 K for 4.5 ps, cooled it to 1400 K in 9 ps and then to 100 K, and relaxed it. r²SCAN at 500 eV (PAW, Γ point, dipole correction) then relaxed it for up to 12 steps, towards 0.12 eV/Å. Atoms tagged 0 stayed where the potentials put them, and those tagged 2 moved as one body. The undoped stacks' and crystalline oxides' values were calculated beforehand in the DFT code, with the same PAW files. A threshold shift is the vacuum step of a blank, which is the same stack with a layer of HfO₂, less this stack's.", "check_against_measurements": "This method missed its check: for six elements, differences between mean shifts were 0.32 V off, where 0.25 was allowed and predicting no change gives 0.44. That supports a large change's direction, and not its size. The other quantities are unchecked. No measured shift was compared for Th.", "limits": "There is no silicon channel, gate metal or fixed charge, and the layer was put at the interface by hand. The potentials have no explicit long-range electrostatics. PET-MAD's energies favour large dipoles more than r²SCAN's do, so it probably exaggerates differences between layers. The slab's free faces can set its gap. The melt's height is fixed by an assumed volume for each oxide, which the added thickness mostly repeats.", "note": "This is one small glass. Its step scatters from glass to glass by 0.6 to 1.2 V, depending on the layer, so only the mean of many is a prediction. A state's shares are as the DFT code divides it among the atoms, and another division would give other shares.", "zero_of_the_shifts": "The blank only adds HfO₂ to HfO₂, which should shift nothing, yet its vacuum step lies 0.26 ± 0.05 V from that of the stack with no layer, for an unknown cause. So the zero of these shifts is unsure by about that much, and those from the blank were mostly more negative than the measured ones.", "threshold_shift_of_all_cells_V": {"mean": -0.469, "standard_error": 0.066, "cells": 127, "mean_from_the_stack_with_no_layer": -0.197}, "r2SCAN": {"vacuum_step_hafnia_less_silica_eV": -1.492, "slab_gap_eV": 4.034, "highest_filled_state_shares": {"O": 0.95, "Si": 0.0, "Hf": 0.04, "Th": 0.01}, "lowest_empty_state_shares": {"O": 0.4, "Si": 0.0, "Hf": 0.59, "Th": 0.01}, "threshold_shift_V": -0.067, "largest_force_left_eV_per_angstrom": 0.096, "dopants": {"Th": {"effective_coordination_number": 6.2, "oxygen_bond_angstrom": 2.363, "share_of_its_oxygens_on_Si": 0.38, "share_of_its_oxygens_on_Hf": 0.59}}, "Si_O_Si_bridges": 41, "oxygens_on_one_Si": 14, "O_O_bonds": 0}, "structure_from_the_learned_potentials": {"cell_angstrom": [10.5, 10.5, 29.0], "elements": "O O Si O O O O Si Si O O Si O O O Si O O Si Si Si O O Si O O O Si O O Si Si O O O O O Si Si O O O Si Si O O Si O O Si O O O O O O O O O Si O Si Si O O O O Si Si O O Si O Hf O Hf O Hf Hf O O Hf Hf O O O O Hf O O O O O O O Hf O Hf O Hf O Hf O O Hf O O Hf O O O Hf O Hf O O O O O Hf O O O Hf O O O O Hf Hf O Hf Hf Hf O O O Hf O O O O O Hf Th O O O O O O O O O Th Th O Th Th O O O O Th O Th Th O", "tags": "011101000101001110010010000011001100010010101110111010100001101011110111112211121121222211222112111112122111222222221111121112121221121222211222111111111111111111111111", "positions_angstrom": [[2.293, 9.936, 7.061], [7.049, 0.113, 10.324], [4.124, 7.728, 11.276], [2.894, 5.152, 10.722], [10.026, 10.475, 7.266], [9.291, 9.589, 11.138], [7.614, 9.796, 5.957], [3.198, 8.731, 6.466], [0.568, 2.601, 8.534], [7.145, 3.684, 12.074], [9.346, 1.275, 5.169], [3.953, 1.424, 11.128], [1.461, 1.271, 8.542], [9.196, 4.045, 5.3], [7.456, 3.201, 16.973], [6.63, 6.721, 9.553], [4.534, 8.923, 12.296], [6.15, 9.936, 8.113], [1.002, 10.329, 7.96], [7.519, 5.227, 12.015], [3.392, 6.002, 7.342], [3.493, 7.612, 7.619], [6.627, 6.124, 12.984], [0.441, 7.893, 5.666], [5.853, 1.203, 6.151], [0.282, 7.858, 7.308], [1.754, 5.787, 7.409], [6.083, 5.442, 6.608], [7.537, 8.081, 9.634], [4.458, 0.368, 9.975], [0.398, 6.431, 8.118], [9.341, 2.633, 6.09], [7.44, 5.626, 10.437], [3.577, 2.746, 10.239], [2.081, 8.043, 5.394], [0.166, 2.857, 6.992], [4.703, 9.292, 5.984], [3.0, 4.062, 9.543], [6.062, 10.117, 6.496], [10.09, 9.16, 5.085], [3.496, 4.257, 13.182], [6.029, 2.026, 8.612], [3.856, 4.242, 14.776], [9.2, 10.286, 5.861], [0.909, 9.465, 9.331], [1.486, 3.817, 9.05], [1.361, 8.223, 10.226], [9.614, 5.577, 7.522], [10.268, 5.163, 14.893], [6.684, 2.252, 12.683], [9.963, 2.336, 9.711], [6.267, 6.156, 8.051], [3.463, 6.79, 12.493], [4.55, 5.86, 6.141], [2.734, 0.808, 12.012], [10.116, 6.56, 5.154], [7.469, 5.895, 5.835], [5.995, 3.833, 6.612], [8.076, 2.392, 7.069], [5.898, 0.527, 9.271], [2.966, 8.09, 10.214], [9.087, 5.544, 5.946], [10.331, 4.701, 13.325], [3.85, 4.76, 8.312], [1.065, 8.454, 11.803], [1.164, 5.451, 12.714], [5.27, 7.047, 10.39], [2.72, 5.348, 12.297], [6.465, 2.39, 7.094], [9.1, 5.532, 12.535], [0.591, 6.856, 9.67], [7.734, 9.229, 10.803], [2.122, 7.273, 19.706], [8.182, 6.191, 19.87], [4.517, 0.594, 21.906], [8.009, 1.856, 23.485], [6.282, 4.463, 20.27], [1.106, 5.552, 19.722], [1.027, 1.096, 19.837], [6.255, 3.007, 23.914], [0.666, 5.406, 17.71], [7.574, 0.822, 19.763], [9.755, 4.441, 22.382], [3.208, 1.872, 19.575], [4.516, 5.843, 21.9], [9.762, 0.565, 23.859], [1.005, 0.599, 21.901], [4.511, 7.103, 23.482], [4.203, 0.486, 17.482], [8.33, 8.265, 14.774], [9.764, 8.256, 23.912], [8.012, 8.572, 22.098], [4.514, 8.57, 22.093], [6.204, 9.857, 20.36], [4.4, 5.631, 18.645], [4.51, 1.856, 23.485], [8.232, 5.428, 18.063], [4.574, 3.572, 19.644], [2.619, 5.01, 15.565], [3.324, 9.182, 16.806], [0.113, 10.291, 13.787], [1.006, 1.856, 23.483], [4.268, 8.713, 18.63], [1.006, 3.323, 22.092], [1.008, 7.106, 23.478], [2.614, 9.995, 20.316], [6.584, 7.389, 16.485], [7.777, 9.117, 16.608], [6.265, 0.565, 23.856], [4.509, 3.317, 22.09], [2.758, 5.814, 23.844], [9.762, 9.693, 22.385], [8.004, 5.849, 21.901], [2.757, 4.436, 22.379], [8.006, 3.322, 22.094], [1.0, 5.847, 21.898], [5.877, 1.832, 19.662], [1.084, 2.879, 18.769], [9.312, 1.797, 19.344], [4.452, 7.125, 19.853], [2.766, 4.508, 20.302], [2.759, 8.254, 23.91], [1.366, 0.094, 18.093], [4.429, 0.173, 19.61], [9.748, 4.654, 20.208], [6.26, 5.814, 23.858], [9.809, 9.05, 17.201], [6.259, 8.255, 23.915], [10.46, 0.127, 15.869], [6.264, 9.689, 22.387], [8.017, 0.598, 21.903], [0.624, 8.641, 18.873], [1.182, 6.288, 15.915], [6.258, 4.44, 22.384], [6.136, 9.821, 15.481], [9.756, 3.007, 23.912], [2.759, 0.564, 23.852], [8.01, 7.103, 23.486], [2.758, 3.005, 23.91], [6.439, 7.136, 19.665], [10.156, 9.93, 20.139], [1.011, 8.573, 22.088], [9.755, 5.815, 23.854], [2.762, 9.689, 22.385], [2.448, 9.47, 13.484], [6.437, 2.353, 14.255], [3.812, 8.354, 15.09], [7.197, 10.495, 18.001], [10.318, 3.156, 12.944], [2.217, 10.489, 15.601], [9.899, 7.211, 19.585], [1.804, 7.932, 17.144], [7.33, 8.613, 12.255], [0.944, 7.774, 14.505], [2.579, 2.154, 17.086], [6.152, 5.273, 17.161], [5.167, 5.106, 15.153], [9.612, 8.1, 13.075], [6.191, 1.52, 16.202], [0.325, 2.037, 16.299], [3.852, 2.692, 15.261], [7.998, 1.328, 12.436], [4.689, 3.29, 17.672], [5.971, 7.896, 14.129], [8.524, 0.435, 15.798], [9.986, 1.332, 11.695], [9.571, 3.477, 17.802], [5.294, 1.776, 11.984]]}, "structure_after_r2SCAN": {"cell_angstrom": [10.5, 10.5, 29.0], "elements": "O O Si O O O O Si Si O O Si O O O Si O O Si Si Si O O Si O O O Si O O Si Si O O O O O Si Si O O O Si Si O O Si O O Si O O O O O O O O O Si O Si Si O O O O Si Si O O Si O Hf O Hf O Hf Hf O O Hf Hf O O O O Hf O O O O O O O Hf O Hf O Hf O Hf O O Hf O O Hf O O O Hf O Hf O O O O O Hf O O O Hf O O O O Hf Hf O Hf Hf Hf O O O Hf O O O O O Hf Th O O O O O O O O O Th Th O Th Th O O O O Th O Th Th O", "tags": "011101000101001110010010000011001100010010101110111010100001101011110111112211121121222211222112111112122111222222221111121112121221121222211222111111111111111111111111", "positions_angstrom": [[2.293, 9.936, 7.061], [7.024, 0.134, 10.313], [4.114, 7.8, 11.193], [2.835, 5.215, 10.66], [10.026, 10.475, 7.266], [9.27, 9.62, 11.09], [7.614, 9.796, 5.957], [3.198, 8.731, 6.466], [0.568, 2.601, 8.534], [7.22, 3.652, 11.9], [9.346, 1.275, 5.169], [3.954, 1.467, 11.109], [1.461, 1.271, 8.542], [9.196, 4.045, 5.3], [7.281, 3.305, 16.929], [6.644, 6.769, 9.518], [4.493, 9.004, 12.209], [6.15, 9.936, 8.113], [1.002, 10.329, 7.96], [7.54, 5.218, 11.947], [3.392, 6.002, 7.342], [3.493, 7.612, 7.619], [6.635, 6.055, 12.95], [0.441, 7.893, 5.666], [5.853, 1.203, 6.151], [0.282, 7.858, 7.308], [1.754, 5.787, 7.409], [6.083, 5.442, 6.608], [7.562, 8.122, 9.532], [4.432, 0.399, 9.956], [0.398, 6.431, 8.118], [9.341, 2.633, 6.09], [7.46, 5.685, 10.393], [3.603, 2.799, 10.24], [2.081, 8.043, 5.394], [0.166, 2.857, 6.992], [4.703, 9.292, 5.984], [2.989, 4.084, 9.53], [6.062, 10.117, 6.496], [10.09, 9.16, 5.085], [3.491, 4.309, 13.09], [6.029, 2.026, 8.612], [3.807, 4.298, 14.691], [9.2, 10.286, 5.861], [0.872, 9.467, 9.318], [1.488, 3.815, 9.034], [1.327, 8.222, 10.197], [9.614, 5.577, 7.522], [10.235, 5.249, 14.851], [6.697, 2.295, 12.636], [9.949, 2.352, 9.687], [6.267, 6.156, 8.051], [3.491, 6.839, 12.416], [4.55, 5.86, 6.141], [2.704, 0.88, 11.967], [10.116, 6.56, 5.154], [7.469, 5.895, 5.835], [5.995, 3.833, 6.612], [8.076, 2.392, 7.069], [5.878, 0.536, 9.26], [2.931, 8.116, 10.151], [9.087, 5.544, 5.946], [10.338, 4.756, 13.292], [3.85, 4.76, 8.312], [1.022, 8.45, 11.763], [1.171, 5.529, 12.701], [5.274, 7.126, 10.323], [2.713, 5.415, 12.234], [6.465, 2.39, 7.094], [9.114, 5.545, 12.462], [0.563, 6.852, 9.667], [7.726, 9.242, 10.732], [2.047, 7.356, 19.574], [8.145, 6.428, 19.644], [4.277, 0.735, 21.661], [7.769, 1.996, 23.24], [5.98, 4.554, 20.042], [0.921, 5.685, 19.501], [0.637, 1.349, 19.601], [6.015, 3.148, 23.669], [0.506, 5.631, 17.511], [7.387, 0.977, 19.55], [9.515, 4.582, 22.138], [2.934, 1.967, 19.362], [4.276, 5.984, 21.656], [9.522, 0.706, 23.614], [0.765, 0.74, 21.657], [4.271, 7.244, 23.237], [4.043, 0.608, 17.337], [8.151, 8.344, 14.646], [9.524, 8.397, 23.667], [7.772, 8.712, 21.854], [4.274, 8.711, 21.849], [6.009, 9.989, 20.132], [4.131, 5.781, 18.405], [4.27, 1.997, 23.24], [8.154, 5.626, 17.856], [4.31, 3.633, 19.452], [2.519, 4.981, 15.486], [3.424, 9.242, 16.59], [0.069, 10.35, 13.678], [0.766, 1.997, 23.239], [4.165, 8.83, 18.49], [0.766, 3.464, 21.847], [0.768, 7.248, 23.234], [2.289, 10.03, 20.005], [6.415, 7.48, 16.336], [7.694, 9.17, 16.478], [6.025, 0.706, 23.612], [4.268, 3.458, 21.845], [2.518, 5.955, 23.599], [9.522, 9.834, 22.141], [7.764, 5.99, 21.657], [2.517, 4.578, 22.135], [7.766, 3.463, 21.849], [0.76, 5.988, 21.654], [5.641, 1.919, 19.439], [0.875, 3.135, 18.504], [9.134, 2.006, 19.146], [4.277, 7.201, 19.668], [2.549, 4.618, 20.093], [2.519, 8.394, 23.665], [0.985, 0.352, 17.885], [4.198, 0.279, 19.416], [9.54, 4.832, 19.998], [6.019, 5.955, 23.613], [9.704, 9.093, 17.059], [6.019, 8.396, 23.671], [10.373, 0.192, 15.795], [6.024, 9.83, 22.143], [7.777, 0.739, 21.658], [0.664, 8.85, 18.803], [1.197, 6.434, 15.812], [6.017, 4.581, 22.14], [5.874, 9.888, 15.439], [9.516, 3.148, 23.667], [2.519, 0.705, 23.608], [7.77, 7.244, 23.241], [2.518, 3.146, 23.665], [6.297, 7.16, 19.361], [9.876, 10.097, 19.944], [0.771, 8.714, 21.843], [9.515, 5.956, 23.609], [2.522, 9.83, 22.14], [2.369, 9.54, 13.371], [6.461, 2.548, 14.191], [3.68, 8.29, 14.883], [7.107, 10.613, 17.82], [10.342, 3.206, 12.936], [2.184, 10.53, 15.496], [9.878, 7.398, 19.429], [1.814, 8.124, 17.04], [7.289, 8.556, 12.134], [0.823, 7.871, 14.428], [2.415, 2.269, 16.876], [6.0, 5.403, 17.145], [5.065, 5.228, 15.084], [9.531, 8.128, 13.014], [6.062, 1.593, 16.078], [0.208, 2.159, 16.051], [3.827, 2.724, 15.11], [7.954, 1.291, 12.459], [4.478, 3.406, 17.5], [5.871, 7.853, 14.022], [8.435, 0.451, 15.644], [9.944, 1.365, 11.698], [9.429, 3.667, 17.448], [5.288, 1.796, 11.981]]}, "run_times": ["melt and quench of 2 cells with the learned potential PET-MAD, 64 runs (168 atoms): 2,776 to 5,001 s each on 4 vCPUs (AMD EPYC, Intel Xeon).", "r²SCAN relaxation, 127 runs (168 atoms): 162 to 802 s each on 16 vCPUs (AMD EPYC, Intel Xeon).", "HSE06 single point, 4 runs (168 atoms): 509 to 933 s each on 16 vCPUs (AMD EPYC, Intel Xeon)."]}